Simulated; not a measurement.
{"formula": "K3NaU2S6", "space_group": "C2/m", "property": "electric field gradients and quadrupole couplings", "method": {"name": "r²SCAN+rVV10", "program": "dft", "known_error": "In our tests on 74 crystals, none a known magnet or with a U, 83 quadrupole couplings lay typically 10% from the measured ones, but small ones can be far off, and in four salts with nearly degenerate d orbitals Fe's Mössbauer splittings were mostly 1.6 to 3 times too large."}, "notes": ["The gradients are for atoms at rest. Vzz is the tensor's principal value of largest size. A coupling is the size of eQVzz/h, for the isotope's tabulated quadrupole moment Q (Stone, IAEA, INDC(NDS)-0833, 2021). A site's number counts its element's sites in the structure's order.", "Spin–orbit coupling is left out, which can move the gradients at and beside U. In our tests it moved some heavy elements' by next to nothing, and Bi's in Bi₂Se₃ by over half.", "The gradients are those of the magnetic state, whose order, uneven filling of the orbitals or slight distortion can give a site a gradient or an asymmetry that the structure's symmetry forbids. Where it makes a site's atoms differ, the largest is given. An NQR line leaves out the hyperfine field of that order, which would split it.", "The remaining notes are on the crystal's structure and ground state.", "A partly filled 5f shell has several states in r²SCAN, and a calculation can end in one that is up to 0.1 eV per atom above the lowest, with another gap and another ranking of the magnetic orders.", "The ground state's moments on uranium are the spins alone, without the orbital moments that spin–orbit coupling brings. The real moments on uranium, and their order, may be quite different, or they may vanish.", "r²SCAN puts the filled 5f levels of uranium too high and the empty ones too low, which can close a gap, and then makes its magnetic order unreliable.", "The ground state's two gaps alone don't show whether spin–orbit coupling has inverted the bands.", "r²SCAN+rVV10 can give a metal moments that are too large, or that the real one lacks, and can choose the wrong order."], "caution": "The crystal's structure or ground state is in some doubt; see the notes after the results.", "structure": {"cell": {"a": 7.078, "b": 12.249, "c": 7.603, "beta": 107.99}, "sites": [["K", "2a", 0, 0, 0], ["K", "4g", 0, 0.3428, 0], ["Na", "2d", 0, 0.5, 0.5], ["U", "4h", 0, 0.1674, 0.5], ["S", "4i", 0.2115, 0, 0.7028], ["S", "8j", 0.2481, 0.3209, 0.7068]], "relaxed_in": "r²SCAN+rVV10", "starting_structure": "a calculated one from the Alexandria database"}, "values": {"sites": {"K1": {"Vzz_1e21_V_per_m2": -2.46, "asymmetry": 0.13, "isotope": "39K", "quadrupole_coupling_size_MHz": 3.59, "highest_NQR_line_MHz": 1.8}, "K2": {"Vzz_1e21_V_per_m2": -2.0, "asymmetry": 0.17, "isotope": "39K", "quadrupole_coupling_size_MHz": 2.91, "highest_NQR_line_MHz": 1.46}, "Na": {"Vzz_1e21_V_per_m2": 0.38, "asymmetry": 0.23, "Vzz_axis": "at 64° to its shortest bond (to S)", "isotope": "23Na", "quadrupole_coupling_size_MHz": 0.947, "highest_NQR_line_MHz": 0.478}, "U": {"Vzz_1e21_V_per_m2": null}, "S1": {"Vzz_1e21_V_per_m2": 0.31, "asymmetry": 0.21, "isotope": "33S", "quadrupole_coupling_size_MHz": 0.527, "highest_NQR_line_MHz": 0.265}, "S2": {"Vzz_1e21_V_per_m2": 0.17, "asymmetry": 0.56, "isotope": "33S", "quadrupole_coupling_size_MHz": 0.281, "highest_NQR_line_MHz": 0.148}}}, "ground_state": {"method": "r²SCAN+rVV10", "program": "dft", "energy_above_hull_meV_per_atom": 0, "magnetic_order": "ferromagnetic", "kind_of_order_is_decided_in_this_method": false}, "notes_on_the_results": {"notes": ["In 10²¹ V/m², Vzz comes out as +3.51 (asymmetry 0.39) at U. That isn't given as a value, since the f shell may be partly filled, and this calculation can't be relied on for which of its orbitals are filled.", "At K1, K2, S1 and S2, a coarser mesh of k-points may change the gradient by up to a quarter, or by 0.04 × 10²¹ V/m² where it is small.", "The remaining notes are on the crystal's structure and ground state.", "The magnetic order is undecided, since the lowest states are too close to rank with confidence.", "The magnetic order is in doubt, since the runs that ranked the orders may have filled the orbitals differently.", "The ground state's bands, in r²SCAN+rVV10, touch or overlap only slightly, and that functional can close a real gap."]}, "run_times": {"this_property": ["r²SCAN+rVV10 single point with electric field gradients, 2 runs (12 atoms, spin-polarised): 87 s (294 k-points) and 3.3 min (648 k-points) on 16 vCPUs (Intel Xeon)."]}}